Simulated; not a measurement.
{"formula": "Pd8Zn2In", "space_group": "Immm", "property": "Bader charges", "method": {"name": "r²SCAN, with Bader's analysis of the density", "program": "our DFT code", "known_error": "In our tests on over 100 crystals, our DFT code's and VASP's mean charges of an element differed by 0.01 e in the median, and by about 0.3 e at most, in perchlorates, where our DFT code's match a calculation with all the electrons."}, "notes": ["A Bader charge is not an oxidation state: in a salt it's usually smaller, and in an alloy it also counts how the atoms share the space.", "Our own script averages the atoms' charges, and gives any maximum of the density on a bond between two like atoms of a non-metal or metalloid to those atoms.", "Electrons between the atoms, as in an electride, count as an atom's unless the density has a maximum there."], "values": {"mean_charges_e": {"Pd": -0.23, "Zn": 0.51, "In": 0.85}, "mean_basin_volumes_Å3": {"Pd": 16.7, "Zn": 11.0, "In": 14.3}}, "structure": {"cell": {"a": 4.131, "b": 6.757, "c": 12.191}, "sites": [["Pd", "4g", 0, 0.3023, 0], ["Pd", "4i", 0, 0, 0.1522], ["Pd", "8l", 0, 0.2195, 0.3385], ["Zn", "4j", 0.5, 0, 0.3095], ["In", "2b", 0, 0.5, 0.5]], "relaxed_in": "r²SCAN", "starting_structure": "a calculated one from the Alexandria database"}, "ground_state": {"method": "r²SCAN", "program": "our DFT code", "energy_above_hull_meV_per_atom": 75, "magnetic_order": "none"}, "notes_on_the_results": {"notes": ["The remaining notes are on the crystal's structure and ground state.", "Another structure of this formula, one from Alexandria in space group C2/m, lies 50 meV per atom below the crystal."]}, "run_times": {"this_property": ["Our DFT code, r²SCAN single point with Bader charges (11 atoms, 480 k-points): 94 s on 4 vCPUs (Intel Xeon)."]}}